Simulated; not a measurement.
{"property": "core-level binding energies and their shifts (XPS)", "surface": "Si₀.₅Ge₀.₅(100), with OH on each dimer's Si and H on its Ge, on alternate sides of the row", "species": "C2H4 (ethylene), after a reaction on the surface. 1 of its C is bonded to 1 Si of the surface; 1 of its C is bonded to 1 Ge of the surface. It has gone into one of the slab's bonds. Within the slab 1 Ge–Si bond opened.", "structure_from": "r²SCAN+rVV10 in our DFT code relaxed it, after a search with a learned potential. That search was for the whole adsorbate and met this product on the way, so other products may lie lower, and the barrier to it wasn't calculated. In that functional it lies at -1.33 eV from the clean slab and the free adsorbate.", "series": ["Core levels of the products of the adsorption of C2H4 on the hydroxylated (100) faces of Si and Ge, changing the share of Ge", "Core levels of the products of the adsorption of C2H4 on Si₀.₅Ge₀.₅(100), changing how the surface is ended"], "slab": "The slab was cut from the bulk crystal, with 7 atomic layers and an H-capped back. The lowest 2 layers and their H are held. The best arrangements from annealing with the learned potential PET-MAD-S were at most 0.01 eV lower in DFT. Here its cell has 28 Si, 28 Ge, 28 H, 4 O and 2 C in all, on 1.22 nm², which makes 0.82 of the added species per nm². The alloy is one random arrangement, with each layer half Ge and every dimer Si–Ge, whereas Ge gathers at a real face.", "definition": "A binding energy is the energy that takes one electron out of that atom's core shell, with the other electrons relaxed and the nuclei held, as in the main line of an X-ray photoelectron spectrum (XPS). It counts from the clean face's vacuum level, with the substrate's own lines held where they are on the clean face, as spectra are aligned in practice. A measured spectrum counts from the sample's Fermi level, and so lies several eV lower, so it's the distances between the lines here, the substrate's included, that compare with one. A shift is this line less the other, so that a positive one is a higher binding energy. Its initial-state part is the change in the depth of the shell's Kohn–Sham level without a hole, and its final-state part is the rest, which is negative where the hole is better screened. Satellites, multiplets and vibrations are left out.", "method": "Plane-wave PAW DFT in VASP 6.6.1, in r²SCAN, HSE06 and PBEsol, all on that one structure, with a cutoff of 450 eV, real-space projectors, Gaussian smearing of 0.05 eV, a shifted 2×2 mesh, and the Coulomb kernel cut off across the vacuum. The PAW files are Si_GW, Ge_d, H, O and C. Each energy is the difference of two self-consistent total energies, with and without the hole (ΔSCF). The hole is spherical and has no spin, and the rest of the core is frozen. The runs have no spin. The electron leaves the slab. Our own classical correction turns the thin slab, with a hole in every cell, into a thick solid with one hole. It treats the hole as a charge in a layered dielectric (after Komsa and Pasquarello, Phys. Rev. Lett. 110, 095505, 2013), whose permittivity is the slab's own answer to a field in r²SCAN. With a hole the bands' fillings are held, with few or no empty bands, so VASP's warnings of too few bands and of their order are expected. The energy is minimised until a step gains under 3 meV, or for at most 16 steps (twice, if those still gain over 30), in PBEsol from the ground state's orbitals, and then in each other functional from the last one's. That aims at the state which grows out of the ground state, though where the hole pulls an empty level down, electrons can drift into it. Ge's 3d shell is in the valence, so a hole in its 3p shell stands in for one in 3d. HSE06 took one point of that mesh, plus r²SCAN's change from there to the whole mesh. Charges are Bader's, from critic2, and count the hole's own. They're only a rough guide to a shift, since a hole makes its atom's basin swell, and the border between two atoms of one element moves easily. So a species' gain of Bader electrons overstates what the hole draws from the slab, most of all where its atom is bonded to the surface. A bond here is a distance within about 0.4 Å of the sum of two covalent radii.", "scale": "The calculation gives only differences, so each functional is made to match one measured line of each element, which no shift depends on: C 1s at 290.84 eV in CH4 gas (as given by Wang and Chong, 2025); Ge 3d5/2 at 36.85 eV in GeH4 gas (our estimate from the unresolved doublet's 36.9 eV in Perry and Jolly, 1973, on a later calibration); Si 2p3/2 at 107.1 eV in SiH4 gas (our estimate from the 107.3 eV that Ozaki et al., 2016 give for Si 2p, which we take for the doublet's centre).", "known_errors": "Our lab check was on bare and ended faces of Si, Ge, diamond and SiC, small organic molecules on Si and Ge, and bare III–V faces. r²SCAN missed 31 measured shifts between two lines of one element in one sample by 0.12 eV on average, or 25% of their mean size (HSE06 by 0.12 eV and PBEsol by 0.14 eV), and by 0.6 at most, and had the right sign in 24 of the 25 of 0.2 eV or more. It missed 6 distances between lines of unlike elements by 0.17 eV on average, or 0.06% (HSE06 by 0.16 eV and PBEsol by 0.24 eV), and by 0.3 at most. In a change of those from one species or surface to another it missed by 0.23 eV, or 25% of the changes' mean size. That met our own marks. On the molecules by which we chose the PAW files, r²SCAN's shifts differed on average from those of all-electron PySCF, whose whole core relaxes, by 0.05 eV for C (1%; 10 molecules; 0.03 eV in the final-state part alone), 0.04 eV for Ge (1%; 5 molecules; 0.10 eV in the final-state part alone) and 0.18 eV for Si (7%; 6 molecules; 0.11 eV in the final-state part alone). In tests on a few insulators and semiconductors, a line moved by 0.03 eV on average and 0.16 at most with the holes twice as far apart, at the same coverage (21 holes, in PBEsol); by 0.03 eV on average and 0.10 at most with a thicker slab (9 holes, in PBEsol); by 0.01 eV on average and 0.08 at most with a finer k-mesh (15 holes, in PBEsol); by 0.03 eV on average and 0.13 at most with a cutoff of 600 eV and exact projectors (9 holes, in r²SCAN). Between our thin slabs of one compound, the distance of the substrate's own lines from each other varies by up to about 0.4 eV (0.7 in SrTiO₃). No shift of a surface species from a free molecule was checked against measurements, and such a one also has the error of the face's vacuum level. The lines are for this coverage, and include the field of the species in the other cells. In three PBEsol tests outside metals, a quarter of the coverage moved a line by 0.14 to 0.37 eV, or 14 to 27% of the species' change to the vacuum level. A line also depends on its structure: bonds 0.02 Å shorter moved one molecule's Hf 4f by 0.22 eV.", "substrate": {"about": "Its own lines are of a hole on one atom near the clean slab's middle, which is only 6 Å under its outermost atoms, moved by their initial-state shifts to the mean of that element's atoms there.", "binding_energy_eV": {"Si 2p3/2": {"r²SCAN": 103.64, "HSE06": 103.74, "PBEsol": 103.76}, "Ge 3d5/2": {"r²SCAN": 33.32, "HSE06": 33.42, "PBEsol": 33.37}}, "standard_deviation_of_those_atoms'_levels_in_r²SCAN_eV": {"Si": 0.15, "Ge": 0.1}, "electronic_permittivity_in_the_slab's_middle_in_r²SCAN": 12.2, "change_of_the_vacuum_level_from_the_clean_face's_in_r²SCAN_eV": 0.08}, "lines": [{"line": "C 1s", "atom": "C1", "which_is": "C in C2H4, bonded to 2 H and C, and to Si of the surface", "atoms_like_it_with_itself": 1, "bond_lengths_ang": {"H": [1.1, 1.1], "C": [1.52], "surface Si": [1.89]}, "height_over_the_clean_face's_outermost_heavy_atom_ang": 0.1, "binding_energy_eV": {"r²SCAN": 288.43, "HSE06": 288.47, "PBEsol": 288.49}, "shifts": [{"from": "free C2H4's C bonded to 2 H and C", "eV": {"r²SCAN": -2.4, "HSE06": -2.38, "PBEsol": -2.44}, "initial-state_part_in_r²SCAN_eV": 0.02, "final-state_part_in_r²SCAN_eV": -2.42}], "in_r²SCAN": {"bader_charge_without_and_with_the_hole_e": [-0.68, -1.36], "species'_gain_of_bader_electrons_with_the_hole": 0.42, "correction_for_the_hole's_images_already_included_eV": 2.55}}, {"line": "C 1s", "atom": "C2", "which_is": "C in C2H4, bonded to 2 H and C, and to Ge of the surface", "atoms_like_it_with_itself": 1, "bond_lengths_ang": {"H": [1.09, 1.09], "C": [1.52], "surface Ge": [1.98]}, "height_over_the_clean_face's_outermost_heavy_atom_ang": 0.1, "binding_energy_eV": {"r²SCAN": 288.54, "HSE06": 288.58, "PBEsol": 288.6}, "shifts": [{"from": "free C2H4's C bonded to 2 H and C", "eV": {"r²SCAN": -2.3, "HSE06": -2.27, "PBEsol": -2.33}, "initial-state_part_in_r²SCAN_eV": 0.31, "final-state_part_in_r²SCAN_eV": -2.61}], "in_r²SCAN": {"bader_charge_without_and_with_the_hole_e": [-0.29, -1.16], "species'_gain_of_bader_electrons_with_the_hole": 0.55, "correction_for_the_hole's_images_already_included_eV": 2.55}}, {"line": "Ge 3d5/2", "atom": "Ge3", "which_is": "surface Ge bonded to H and 2 Si, and to C of the species", "atoms_like_it_with_itself": 1, "bond_lengths_ang": {"H": [1.55], "Si": [2.38, 2.41], "species C": [1.98]}, "height_over_the_clean_face's_outermost_heavy_atom_ang": -1.4, "binding_energy_eV": {"r²SCAN": 33.74, "HSE06": 33.82, "PBEsol": 33.76}, "shifts": [{"from": "the substrate's own line", "eV": {"r²SCAN": 0.42, "HSE06": 0.4, "PBEsol": 0.39}, "initial-state_part_in_r²SCAN_eV": 0.01, "final-state_part_in_r²SCAN_eV": 0.41}], "in_r²SCAN": {"bader_charge_without_and_with_the_hole_e": [0.47, -0.01], "correction_for_the_hole's_images_already_included_eV": 2.33}}, {"line": "Si 2p3/2", "atom": "Si4", "which_is": "surface Si bonded to O and 2 Ge, and to C of the species", "atoms_like_it_with_itself": 1, "bond_lengths_ang": {"O": [1.66], "Ge": [2.39, 2.4], "species C": [1.89]}, "height_over_the_clean_face's_outermost_heavy_atom_ang": -1.3, "binding_energy_eV": {"r²SCAN": 104.6, "HSE06": 104.67, "PBEsol": 104.61}, "shifts": [{"from": "the substrate's own line", "eV": {"r²SCAN": 0.97, "HSE06": 0.94, "PBEsol": 0.85}, "initial-state_part_in_r²SCAN_eV": 0.36, "final-state_part_in_r²SCAN_eV": 0.61}], "in_r²SCAN": {"bader_charge_without_and_with_the_hole_e": [1.8, 0.95], "correction_for_the_hole's_images_already_included_eV": 2.33}}], "agreement_of_the_functionals": {"shifts_whose_sign_they_agree_on": 4, "shifts_whose_sign_they_disagree_on": 0, "their_mean_span": "0.07 eV, or 4% of the shifts' mean size"}, "clean_face's_top_atoms'_binding_energies_in_r²SCAN_eV": ["Si bonded to O and 3 Ge, 1.5 Å deep: 104.56", "Ge bonded to H, 2 Ge and Si, 1.5 Å deep: 33.49", "Si bonded to O, Si and 2 Ge, 1.6 Å deep: 104.53", "Si bonded to O, 2 Si and Ge, 1.6 Å deep: 104.51", "Ge bonded to H, 2 Si and Ge, 1.6 Å deep: 33.48", "Ge bonded to H and 3 Si, 1.6 Å deep: 33.52", "Ge bonded to Si and 3 Ge, 2.7 Å deep: 33.27"], "structure": {"about": "In Å, with z along the outward normal. The atoms with lines are numbered, and the rest of the species and the slab's nearest atoms follow.", "cell_ang": [[11.067, 0.0, 0.0], [0.0, 11.067, 0.0], [0.0, 0.0, 22.0]], "atoms": ["C1 0.00 0.00 0.00", "C2 -0.52 1.43 0.04", "Ge3 -1.55 2.13 -1.50", "Si4 1.10 -0.68 -1.38", "H -1.18 1.56 0.90", "H 0.30 2.14 0.17", "H 0.60 -0.19 0.90", "H -0.84 -0.70 0.07", "H -2.57 3.12 -0.90", "O 2.11 -1.67 -0.51", "H 2.77 -2.17 -0.99", "Si -0.13 3.47 -2.87", "Ge -0.20 -2.00 -2.89", "Ge 2.45 0.77 -2.74", "Si -2.89 0.66 -2.87", "H -1.69 -3.25 -0.16", "O 1.16 4.86 -0.15", "Ge -2.08 -2.91 -1.61", "Si 1.67 4.42 -1.67", "O -4.10 -0.56 -0.07", "Si -3.79 -1.12 -1.60", "H 3.83 2.39 -0.15", "H -3.90 4.28 0.14"]}, "run_times": ["the ground state of a slab in VASP, in PBEsol and then r²SCAN, with its answer to a field (90 atoms): 666 s on 16 vCPUs (Intel Xeon).", "the ground state of a slab in VASP, in PBEsol and then r²SCAN and then HSE06 (90 atoms): 1,308 s on 16 vCPUs (AMD EPYC).", "a core hole of a slab in VASP, in PBEsol and then r²SCAN, 4 runs (90 atoms): 286 to 497 s each on 16 vCPUs (AMD EPYC).", "a core hole of a slab in VASP, in PBEsol and then r²SCAN and then HSE06, 4 runs (90 atoms): 861 to 1,332 s each on 16 vCPUs (AMD EPYC, Intel Xeon)."]}